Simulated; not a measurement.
{"title": "On GaF₃(01-12) at its sixfold site, one Ga atom takes 3 CH₃ in exchange for the surface's halide", "sort": "ligand exchange", "process": "A model of a step in thermal atomic layer etching. Materials and reagents are varied systematically, so this pair needn't be a known or workable etch.", "surface": "GaF₃(01-12) at its sixfold site. The reacting atom is one of the top Ga atoms, chosen for its bonds to F. It starts with 6 F as neighbours, of which 1 F is terminal.", "notation": "Each energy is that of its equation's right side less the left, so it's negative where energy is released. What isn't in square brackets is a gas.", "series": [{"series": "On fluorides and fluorinated surfaces, a metal atom takes 3 CH₃ in exchange for the surface's halide", "what_changes": "the surface", "here": "GaF₃(01-12) at its sixfold site"}, {"series": "On surfaces of GaF₃, a metal atom takes 3 CH₃ in exchange for the surface's halide", "what_changes": "the face or the site", "here": "GaF₃(01-12) at its sixfold site"}, {"series": "On GaF₃(01-12) at its sixfold site, one Ga atom takes 3 of an anionic ligand in exchange for the surface's halide", "what_changes": "the ligand", "here": "CH₃"}, {"series": "On GaF₃(01-12) at its sixfold site, one Ga atom takes one CH₃ after another", "what_changes": "their number", "here": 3}, {"series": "On fluorides and fluorinated surfaces, a metal atom takes as many CH₃ as its valence", "what_changes": "the surface", "here": "GaF₃(01-12) at its sixfold site"}], "method": {"slab": "The slab was cut from the crystal, at r²SCAN+rVV10's lattice, as a stoichiometric and nonpolar one whose ending the learned potential PET-MAD chose. Both its sides were relaxed in r²SCAN+rVV10 before its lowest atoms were held. For this record DFT relaxed all but the 56 held atoms of the slab's 192 (Ga₄₈F₁₄₄), in a periodic cell of 14.21 by 14.21 Å at 86° (2.01 nm²) that is 30 Å high.", "dft": "Plane-wave PAW DFT in our DFT code, with a cutoff of 570 eV (around which the plane waves fade out), the Γ point alone, Gaussian smearing of 0.02 eV and a dipole correction. Each gas is one molecule in a box, at the same cutoff. Structures were converged on r²SCAN+rVV10's own forces, to 0.03 eV/Å unless a doubt says otherwise, by our optimiser, in which a learned potential only chooses the next point. Each energy is then a single point with a search for lower electronic states, magnetic ones included. The values in HSE06-D3(BJ), rev-vdW-DF2, RPBE and ωB97M-V are such single points on r²SCAN+rVV10's structures, and not those methods' own minima or saddles. RPBE has no dispersion term, so can put a state that dispersion binds, as it does a large adsorbed molecule, far too high.", "search": "Each changed surface was searched with the potential PET-MAD-S 1.6, learned from r²SCAN without spin, with D3(BJ) added, in 528 to 816 relaxations from random starts, short hot dynamics, ligands placed anew and hops of anions. Only forms in which every ligand is whole and bonded to the reacting atom, and no other metal atom has moved by over 1.6 Å, were counted. Those counts include a deeper search, from new starts and with more moves of anions, for the surface with 2 CH₃ on its Ga atom and 2 F fewer, the surface with 3 CH₃ on its Ga atom and 3 F fewer and the surface without its Ga atom and 3 F. The vacancy was also searched without the limit on moves. More starts were then made from these states' forms and their relatives' (with other ligands, or more or fewer, on this slab or a like one), and most were first relaxed and ranked with a second learned potential. Such a start led DFT to the given form of [the surface with 3 CH₃ on its Ga atom and 3 F fewer]. This record's counts and times leave out that ranking, and the starts that weren't kept. Molecules' shapes and spins were searched with the learned potential OrbMol-v2. DFT relaxed the lowest one or few of each, and its own lowest is given. A lower form may exist.", "crystal": "The bulk crystal is GaF₃ in the space group R-3c, relaxed in r²SCAN+rVV10, with a 5×5×5 mesh of k-points."}, "known_errors": ["This sort missed our check against the temperatures at which chlorosilanes and TiCl₄ begin to etch fluoride powders, which tests only an order. Over 17 cases, the energy of an atom's whole removal from one flat face in r²SCAN+rVV10 put 28 of 38 like pairs (74%) in the measured order, where the mark was 75% and chance gives 50%. Those cases rest on seven slabs, and no other ligand or sort of surface was tested.", "A search with twice the effort and another seed led DFT to a form of one of the changed surfaces over 0.1 eV lower in 11 of 46 repeated cases (by up to 1.33 eV). Those repeats were made without any deeper search. On halides, slabs with 1.5 to 2.1 times the atoms changed 12 cases' energies by 0.076 eV on average (2.1% of their mean size), and by at most 0.22. VASP, on the same structures and where it found the same total moments, changed 26 cases' energies by 0.035 eV on average (1.3% of their mean size), and by at most 0.18. A finer k-mesh changed 24 cases' energies by 0.007 eV on average (0.2% of their mean size), and by at most 0.08.", "With two or more ligands on the atom, one search alone can miss a far lower form. ", "Molecules and crystals passed our check of the changes between like cases, against measured or tabulated enthalpies, which include the vibrations that these energies lack. r²SCAN+rVV10's mean errors, with their shares of the enthalpies' mean size, were 0.17 eV (5%) for 19 sublimations of halides, 0.10 eV (9%) for 13 gaseous dimers and adducts, 0.31 eV (33%) for 9 gas reactions that each exchange two to four F for Cl (half of it from InF₃ alone) and 0.33 eV (35%) for 4 reactions that form gaseous acetylacetonates. In the first two groups its values mostly lie above the enthalpies. On r²SCAN+rVV10's structures the four shares were 4, 8, 50 and 52% in HSE06-D3(BJ); 11, 10, 39 and 46% in rev-vdW-DF2; 43, 42, 41 and 53% in RPBE; 4, 5, 35 and 24% in ωB97M-V.", "Energies are electronic ones, extrapolated to no smearing, with no zero-point, thermal or entropy terms and no spin–orbit coupling. They hold for this slab and coverage, and the slab's size wasn't varied for this case.", "These are differences between minima. No barrier was calculated, nor any decomposition of the ligands, and each gas is the one written molecule, though some would condense or form larger ones."], "values": [{"quantity": "energy to take up the last ligand from its acid", "definition": "[the surface with 2 CH₃ on its Ga atom and 2 F fewer] + CH₄ → [the surface with 3 CH₃ on its Ga atom and 3 F fewer] + HF", "eV": {"r²SCAN+rVV10": 1.66, "HSE06-D3(BJ)": 1.48, "rev-vdW-DF2": 1.49, "RPBE": 1.67, "ωB97M-V": 1.68}, "agreement": "The 4 methods with dispersion agree on the sign, and span 0.20 eV, or 12% of r²SCAN+rVV10's value. RPBE, without dispersion, has the same sign as r²SCAN+rVV10."}, {"quantity": "energy for the atom to leave with its ligands", "definition": "[the surface with 3 CH₃ on its Ga atom and 3 F fewer] → [the surface without its Ga atom and 3 F] + Ga(CH₃)₃", "eV": {"r²SCAN+rVV10": 3.25, "HSE06-D3(BJ)": 2.95, "rev-vdW-DF2": 2.7, "RPBE": 0.94, "ωB97M-V": 2.92}, "agreement": "The 4 methods with dispersion agree on the sign, and span 0.55 eV, or 17% of r²SCAN+rVV10's value. RPBE, without dispersion, has the same sign as r²SCAN+rVV10."}, {"quantity": "energy for the atom to leave as its plain halide", "definition": "[the starting surface] → [the surface without its Ga atom and 3 F] + GaF₃", "eV": {"r²SCAN+rVV10": 4.67, "HSE06-D3(BJ)": 4.11, "rev-vdW-DF2": 3.62, "RPBE": 2.06, "ωB97M-V": 4.39}, "agreement": "The 4 methods with dispersion agree on the sign, and span 1.05 eV, or 22% of r²SCAN+rVV10's value. RPBE, without dispersion, has the same sign as r²SCAN+rVV10."}, {"quantity": "energy of the whole removal from this site", "definition": "[the starting surface] + 3 CH₄ → [the surface without its Ga atom and 3 F] + Ga(CH₃)₃ + 3 HF", "eV": {"r²SCAN+rVV10": 7.7, "HSE06-D3(BJ)": 6.8, "rev-vdW-DF2": 6.46, "RPBE": 4.93, "ωB97M-V": 7.2}, "agreement": "The 4 methods with dispersion agree on the sign, and span 1.24 eV, or 16% of r²SCAN+rVV10's value. RPBE, without dispersion, has the same sign as r²SCAN+rVV10."}, {"quantity": "energy of the vacancy's healing", "definition": "[the surface without its Ga atom and 3 F] → [the surface without its Ga atom and 3 F, with its other metal atoms free to change sites]", "eV": {"r²SCAN+rVV10": -0.97, "HSE06-D3(BJ)": -0.92, "rev-vdW-DF2": -0.96, "RPBE": -1.15, "ωB97M-V": -0.94}, "agreement": "The 4 methods with dispersion agree on the sign, and span 0.05 eV, or 5% of r²SCAN+rVV10's value. RPBE, without dispersion, has the same sign as r²SCAN+rVV10."}, {"quantity": "energy of the whole removal from the bulk crystal", "definition": "[one Ga atom's share of the bulk crystal] + 3 CH₄ → Ga(CH₃)₃ + 3 HF", "eV": {"r²SCAN+rVV10": 5.96, "HSE06-D3(BJ)": 5.22, "rev-vdW-DF2": 5.06, "RPBE": 4.01, "ωB97M-V": 5.56}, "agreement": "The 4 methods with dispersion agree on the sign, and span 0.90 eV, or 15% of r²SCAN+rVV10's value. RPBE, without dispersion, has the same sign as r²SCAN+rVV10."}, {"quantity": "dimerisation energy of the product", "definition": "2 Ga(CH₃)₃ → (Ga(CH₃)₃)₂", "eV": {"r²SCAN+rVV10": -0.46, "HSE06-D3(BJ)": -0.32, "rev-vdW-DF2": -0.25, "RPBE": 0.3, "ωB97M-V": -0.3}, "agreement": "The 4 methods with dispersion agree on the sign, and span 0.21 eV, or 46% of r²SCAN+rVV10's value. RPBE, without dispersion, has the opposite sign to r²SCAN+rVV10."}, {"quantity": "energy to take up the last ligand from another reagent", "definition": "[the surface with 2 CH₃ on its Ga atom and 2 F fewer] + Al(CH₃)₃ → [the surface with 3 CH₃ on its Ga atom and 3 F fewer] + AlF(CH₃)₂", "eV": {"r²SCAN+rVV10": -0.51, "HSE06-D3(BJ)": -0.56, "rev-vdW-DF2": -0.61, "RPBE": -0.39, "ωB97M-V": -0.44}, "agreement": "The 4 methods with dispersion agree on the sign, and span 0.17 eV, or 33% of r²SCAN+rVV10's value. RPBE, without dispersion, has the same sign as r²SCAN+rVV10."}, {"quantity": "energy of the whole removal from this site by that reagent", "definition": "[the starting surface] + 3 Al(CH₃)₃ → [the surface without its Ga atom and 3 F] + Ga(CH₃)₃ + 3 AlF(CH₃)₂", "eV": {"r²SCAN+rVV10": 1.19, "HSE06-D3(BJ)": 0.68, "rev-vdW-DF2": 0.16, "RPBE": -1.25, "ωB97M-V": 0.85}, "agreement": "The 4 methods with dispersion agree on the sign, and span 1.03 eV, or 87% of r²SCAN+rVV10's value. RPBE, without dispersion, has the opposite sign to r²SCAN+rVV10."}], "notes": ["In the search for the surface with 2 CH₃ on its Ga atom and 2 F fewer, the learned potential met a form 2.17 eV below its own lowest, in which a ligand broke up or bonded to another atom than a metal's, and which DFT didn't calculate. That form was passed over, so the state may be metastable.", "In the search for the surface with 3 CH₃ on its Ga atom and 3 F fewer, the learned potential met a form 2.06 eV below the given one, in which a ligand broke up or bonded to another atom than a metal's, and which DFT didn't calculate (DFT met a form 0.18 eV lower in which a ligand was no longer bonded to the reacting atom). That form was passed over, so the state may be metastable.", "The energies of leaving and removal are to the vacancy at the atom's own site. Adding the energy of healing gives them once its neighbours have moved."], "states": {"about": "All of these are r²SCAN+rVV10's, unless a key names another method. An atom's number is its place in the cell, and a bonded neighbour is any atom within about 1.3 times the sum of the covalent radii. A slab's gap and edges are those of the whole thin slab at its k-points, surface states and underside included, so they aren't the material's own. Where a molecule has no bound empty level, its LUMO is a state of its box. The dipole is the whole cell's, and is positive where its positive end is on top. Numbers differ from state to state. Positions are those of the reacting atom, its ligands and their bonded neighbours, or of the atoms around a vacancy, with the vacuum along +z.", "each": [{"state": "the starting surface", "formula": "Ga₄₈F₁₄₄", "bonded_neighbours_Å": {"Ga46": "F182 1.74, F141 1.92, F149 1.94, F171 1.94, F168 1.96, F128 1.96"}, "bonds_that_tie_it_to_the_surface_Å": {"Ga46": [1.92, 1.94, 1.94, 1.96, 1.96]}, "bader_charges_e": {"Ga46": 2.22}, "gap_eV": {"r²SCAN+rVV10": 4.49, "HSE06-D3(BJ)": 6.03}, "band_edges_from_the_vacuum_eV": {"r²SCAN+rVV10": {"highest_filled": -10.25, "lowest_empty": -5.76}, "HSE06-D3(BJ)": {"highest_filled": -11.43, "lowest_empty": -5.4}}, "dipole_e_Å": 0.0, "positions_Å": "Ga46 4.77 7.76 15.10; F128 5.06 7.21 13.24; F141 6.63 7.32 15.37; F149 4.32 5.91 15.44; F168 5.35 9.52 14.47; F171 2.97 8.10 14.45; F182 4.41 8.32 16.70"}, {"state": "the surface with 2 CH₃ on its Ga atom and 2 F fewer", "formula": "Ga₄₈C₂H₆F₁₄₂", "other_starts_relaxed_by_dft_lie_higher_by_eV": [0.01, 0.17, 0.18, 0.18, 0.78], "bonded_neighbours_Å": {"Ga46": "F141 1.88, F149 2.03, F168 2.11, C195 1.92, C191 2.22"}, "bonds_that_tie_it_to_the_surface_Å": {"Ga46": [1.88, 2.03, 2.11]}, "ligands'_bonds_to_metal_atoms_Å": ["CH₃: C191–Ga44 1.98, C191–Ga46 2.22", "CH₃: C195–Ga46 1.92"], "rise_from_its_starting_place_Å": 1.12, "bader_charges_e": {"Ga46": 1.74, "C191": -0.6, "C195": -0.4, "sum over the ligands": -0.54}, "gap_eV": {"r²SCAN+rVV10": 4.11, "HSE06-D3(BJ)": 5.08}, "dipole_e_Å": 0.94}, {"state": "the surface with 3 CH₃ on its Ga atom and 3 F fewer", "formula": "Ga₄₈C₃H₉F₁₄₁", "other_starts_relaxed_by_dft_lie_higher_by_eV": [0.1, 0.1], "bonded_neighbours_Å": {"Ga46": "F148 1.92, C190 1.93, C198 2.06, C194 2.21"}, "bonds_that_tie_it_to_the_surface_Å": {"Ga46": [1.92]}, "ligands'_bonds_to_metal_atoms_Å": ["CH₃: C190–Ga46 1.93", "CH₃: C194–Ga44 2.02, C194–Ga46 2.21", "CH₃: C198–Ga31 2.04, C198–Ga46 2.06"], "rise_from_its_starting_place_Å": 1.73, "bader_charges_e": {"Ga46": 1.54, "C190": -0.4, "C194": -0.63, "C198": -0.74, "sum over the ligands": -0.84}, "gap_eV": {"r²SCAN+rVV10": 4.3, "HSE06-D3(BJ)": 5.23}, "band_edges_from_the_vacuum_eV": {"r²SCAN+rVV10": {"highest_filled": -8.94, "lowest_empty": -4.64}, "HSE06-D3(BJ)": {"highest_filled": -9.51, "lowest_empty": -4.28}}, "dipole_e_Å": 1.26, "positions_Å": "Ga31 8.25 7.77 14.75; Ga44 1.22 7.75 14.81; Ga46 4.81 6.97 16.83; F148 4.59 5.18 16.16; C190 4.61 7.04 18.74; H191 5.45 6.52 19.20; H192 4.61 8.08 19.08; H193 3.67 6.56 19.02; C194 3.00 7.65 15.77; H195 2.63 6.82 16.39; H196 3.11 8.63 16.23; H197 3.60 7.43 14.88; C198 6.61 7.36 15.90; H199 7.00 6.43 16.34; H200 6.05 7.35 14.95; H201 6.68 8.30 16.45"}, {"state": "CH₄", "formula": "CH₄", "bonded_neighbours_Å": {"H1": "C2 1.09"}, "bader_charges_e": {"H1": -0.01, "C2": 0.02}}, {"state": "HF", "formula": "HF", "bonded_neighbours_Å": {"H1": "F2 0.92"}, "bader_charges_e": {"H1": 0.72, "F2": -0.72}}, {"state": "the surface without its Ga atom and 3 F", "formula": "Ga₄₇F₁₄₁", "other_starts_relaxed_by_dft_lie_higher_by_eV": [0.04, 0.28, 0.29, 0.38], "bonded_neighbours_Å": {"F178": "Ga34 1.86, Ga44 2.02", "F165": "Ga42 1.74", "F140": "Ga31 1.74", "F127": "Ga25 1.88, Ga34 1.93", "Ga34": "F147 1.80, F148 1.85, F178 1.86, F127 1.93, F170 1.94", "Ga44": "F168 1.84, F95 1.85, F171 1.87, F169 1.95, F178 2.02, F179 2.05", "Ga35": "F177 1.73, F162 1.84, F142 1.87, F149 1.89, F143 1.94"}, "gap_eV": {"r²SCAN+rVV10": 4.25, "HSE06-D3(BJ)": 5.78}, "dipole_e_Å": 0.52, "positions_Å": "Ga34 4.30 5.63 14.39; Ga35 4.36 0.48 15.04; Ga44 1.24 7.34 14.86; F127 5.02 6.93 13.16; F140 6.70 7.30 15.70; F165 5.46 9.54 14.65; F178 3.23 7.01 15.01"}, {"state": "Ga(CH₃)₃", "formula": "GaC₃H₉", "bonded_neighbours_Å": {"Ga1": "C2 1.96, C10 1.96, C6 1.96"}, "bader_charges_e": {"Ga1": 1.31, "C2": -0.41, "C6": -0.41, "C10": -0.41}, "homo_lumo_gap_eV": {"r²SCAN+rVV10": 5.42, "HSE06-D3(BJ)": 6.16}, "positions_Å": "Ga1 8.74 8.61 8.42; C2 7.16 9.17 7.39; H3 6.91 10.22 7.52; H4 7.32 8.97 6.33; H5 6.30 8.57 7.69; C6 9.43 6.78 8.24; H7 9.49 6.30 9.21; H8 8.82 6.16 7.58; H9 10.44 6.81 7.84; C10 9.66 9.84 9.65; H11 10.71 9.93 9.37; H12 9.22 10.83 9.66; H13 9.63 9.44 10.66"}, {"state": "GaF₃", "formula": "GaF₃", "bonded_neighbours_Å": {"Ga1": "F4 1.72, F2 1.72, F3 1.72"}, "bader_charges_e": {"Ga1": 2.07, "F4": -0.69}}, {"state": "the surface without its Ga atom and 3 F, with its other metal atoms free to change sites", "formula": "Ga₄₇F₁₄₁", "other_starts_relaxed_by_dft_lie_higher_by_eV": [0.09, 0.1, 0.11, 0.23], "bonded_neighbours_Å": {"F168": "Ga31 1.72", "Ga31": "F168 1.72, F139 1.84, F138 1.90, F165 1.91, F127 2.01", "F165": "Ga42 1.85, Ga31 1.91", "F127": "Ga25 1.86, Ga31 2.01", "Ga34": "F140 1.72, F149 1.84, F147 1.87, F146 1.92, F171 1.93", "Ga36": "F177 1.76, F146 1.85, F89 1.87, F101 1.88, F104 1.91", "Ga44": "F95 1.85, F170 1.86, F169 1.89, F172 1.95, F97 1.98, F96 1.99", "Ga15": "F174 1.71, F179 1.89, F137 1.90, F99 1.91, F95 1.92"}, "gap_eV": {"r²SCAN+rVV10": 4.44, "HSE06-D3(BJ)": 5.98}, "dipole_e_Å": 0.3}, {"state": "(Ga(CH₃)₃)₂", "formula": "Ga₂C₆H₁₈", "bonded_neighbours_Å": {"Ga1": "C6 1.96, C10 1.96, C19 2.19, C2 2.20", "Ga14": "C23 1.96, C15 1.96, C2 2.19, C19 2.20"}, "bader_charges_e": {"Ga1": 1.32, "Ga14": 1.32, "C23": -0.39}}, {"state": "Al(CH₃)₃", "formula": "AlC₃H₉", "bonded_neighbours_Å": {"Al1": "C2 1.95, C10 1.95, C6 1.95"}, "bader_charges_e": {"Al1": 2.35, "C10": -0.75}}, {"state": "AlF(CH₃)₂", "formula": "AlC₂H₆F", "bonded_neighbours_Å": {"Al1": "F2 1.66, C3 1.94, C7 1.94"}, "bader_charges_e": {"Al1": 2.41, "F2": -0.89, "C7": -0.77}}]}, "run_times": ["r²SCAN+rVV10 relaxation in our DFT code, with the learned potential PET-MAD choosing the steps, 23 runs (188 to 201 atoms): 59 to 902 s each on 16 vCPUs (AMD EPYC, AMD EPYC 9755, Intel Xeon).", "r²SCAN+rVV10 single point in our DFT code, with a search for lower electronic states, 23 runs (188 to 201 atoms): 106 to 405 s each on 16 vCPUs (AMD EPYC, AMD EPYC 9755, Intel Xeon, Intel Xeon 6975P-C).", "search for low forms with the learned potential PET-MAD and D3(BJ), 10 runs (188 to 201 atoms): 1,773 to 7,523 s each on 16 vCPUs (AMD EPYC, Intel Xeon).", "rev-vdW-DF2 single point in our DFT code, with a search for lower electronic states, 5 runs (188 to 201 atoms): 71 to 361 s each on 16 vCPUs (AMD EPYC, AMD EPYC 9755, Intel Xeon).", "RPBE single point in our DFT code, with a search for lower electronic states, 5 runs (188 to 201 atoms): 50 to 252 s each on 16 vCPUs (AMD EPYC, AMD EPYC 9755, Intel Xeon).", "HSE06-D3(BJ) single point in our DFT code, with a search for lower electronic states (192 atoms): 21 s on one H200.", "ωB97M-V single point in our DFT code, with a search for lower electronic states (192 atoms): 58 s on one H200.", "HSE06-D3(BJ) single point in our DFT code, with a search for lower electronic states, 2 runs (198 to 201 atoms): 24 to 26 s each on one H100.", "ωB97M-V single point in our DFT code, with a search for lower electronic states, 4 runs (188 to 201 atoms): 56 to 73 s each on one H100.", "search for a molecule's low forms with the learned potential OrbMol-v2, 7 runs (2 to 25 atoms): 12 to 87 s each on 8 vCPUs (AMD EPYC).", "r²SCAN+rVV10 relaxation of a molecule in our DFT code, with the learned potential OrbMol-v2 choosing the steps, 7 runs (2 to 26 atoms): 12 to 130 s each on 16 vCPUs (AMD EPYC).", "r²SCAN+rVV10 single point of a molecule in our DFT code, with a search for lower electronic states, 6 runs (2 to 13 atoms): 29 to 50 s each on 8 vCPUs (AMD EPYC).", "rev-vdW-DF2 single point of a molecule in our DFT code, with a search for lower electronic states, 6 runs (2 to 13 atoms): 18 to 33 s each on 8 vCPUs (AMD EPYC).", "RPBE single point of a molecule in our DFT code, with a search for lower electronic states, 6 runs (2 to 13 atoms): 9 to 19 s each on 8 vCPUs (AMD EPYC).", "HSE06-D3(BJ) single point of a molecule in our DFT code, with a search for lower electronic states, 5 runs (2 to 13 atoms): 19 to 41 s each on 8 vCPUs (AMD EPYC).", "ωB97M-V single point of a molecule in our DFT code, with a search for lower electronic states, 3 runs (2 to 5 atoms): 61 to 72 s each on 8 vCPUs (AMD EPYC).", "HSE06-D3(BJ) single point in our DFT code, with a search for lower electronic states, 2 runs (188 atoms): 686 to 738 s each on 16 vCPUs (AMD EPYC, Intel Xeon).", "a run of our DFT code that needed more memory, 2 runs (188 atoms): 745 to 1,726 s each on 16 vCPUs (Intel Xeon).", "HSE06-D3(BJ) single point of a molecule in our DFT code, with a search for lower electronic states, 2 runs (13 to 26 atoms): 10 to 14 s each on one H200.", "ωB97M-V single point of a molecule in our DFT code, with a search for lower electronic states, 4 runs (10 to 26 atoms): 19 s each on one H200.", "r²SCAN+rVV10 single point of a molecule in our DFT code, with a search for lower electronic states (26 atoms): 44 s on 16 vCPUs (AMD EPYC).", "rev-vdW-DF2 single point of a molecule in our DFT code, with a search for lower electronic states (26 atoms): 25 s on 16 vCPUs (AMD EPYC).", "RPBE single point of a molecule in our DFT code, with a search for lower electronic states (26 atoms): 14 s on 16 vCPUs (AMD EPYC).", "a run of our DFT code that needed more memory, 2 runs (10 to 13 atoms): 31 to 49 s each on 8 vCPUs (AMD EPYC).", "r²SCAN+rVV10 single point of the bulk crystal in our DFT code, with a search for lower electronic states (8 atoms): 5 s on 16 vCPUs (AMD EPYC).", "rev-vdW-DF2 single point of the bulk crystal in our DFT code, with a search for lower electronic states (8 atoms): 5 s on 16 vCPUs (AMD EPYC).", "RPBE single point of the bulk crystal in our DFT code, with a search for lower electronic states (8 atoms): 4 s on 16 vCPUs (AMD EPYC).", "HSE06-D3(BJ) single point of the bulk crystal in our DFT code, with a search for lower electronic states (8 atoms): 56 s on 16 vCPUs (AMD EPYC).", "ωB97M-V single point of the bulk crystal in our DFT code, with a search for lower electronic states (8 atoms): 18 s on one H200."]}